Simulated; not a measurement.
{"formula": "Nb4GeC2Sb", "space_group": "P-6m2", "property": "Bader charges", "method": {"name": "r²SCAN, with Bader's analysis of the density", "program": "our DFT code", "known_error": "In our tests on over 100 crystals, our DFT code's and VASP's mean charges of an element differed by 0.01 e in the median, and by about 0.3 e at most, in perchlorates, where our DFT code's match a calculation with all the electrons."}, "notes": ["Sites are numbered by element in the order of the structure's list, and are given only where an element's atoms differ by 0.05 e or more.", "A Bader charge is not an oxidation state: in a salt it's usually smaller, and in an alloy it also counts how the atoms share the space.", "Our own script averages the atoms' charges, and gives any maximum of the density on a bond between two like atoms of a non-metal or metalloid to those atoms.", "Electrons between the atoms, as in an electride, count as an atom's unless the density has a maximum there.", "The values leave out spin–orbit coupling."], "values": {"mean_charges_e": {"Nb": 1.37, "Ge": -0.94, "C": -1.87, "Sb": -0.8}, "charges_of_unlike_sites_e": {"Nb1": 1.34, "Nb2": 1.4}, "mean_basin_volumes_Å3": {"Nb": 13.2, "Ge": 20.2, "C": 11.9, "Sb": 24.3}}, "structure": {"cell": {"a": 3.318, "c": 12.705}, "sites": [["Nb", "2g", 0, 0, 0.3289], ["Nb", "2h", "1/3", "2/3", 0.1514], ["Ge", "1a", 0, 0, 0], ["C", "2i", "2/3", "1/3", 0.2415], ["Sb", "1d", "1/3", "2/3", 0.5]], "relaxed_in": "r²SCAN", "starting_structure": "a calculated one from the Open Quantum Materials Database"}, "ground_state": {"method": "r²SCAN", "program": "our DFT code", "energy_above_hull_meV_per_atom": 63, "magnetic_order": "none"}, "run_times": {"this_property": ["Our DFT code, r²SCAN single point with Bader charges (8 atoms, 900 k-points): 32 s on 4 vCPUs (AMD EPYC)."]}}